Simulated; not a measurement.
{"formula": "Li3PO4", "space_group": "Pmn2_1", "property": "point defect", "of": {"defect": "Li vacancy", "site": ["Li", "2a", 0, 0.1581, 0]}, "method": {"name": "r²SCAN supercell at one k-point, searched from several starting structures in PBEsol, corrected for its size, and set against HSE06's band edges", "program": "VASP 6.6.1, with our DFT code for the band edges and the permittivity, and pydefect 0.10.1 for the correction", "known_error": "This sort of defect wasn't checked systematically, but donors' levels deeper than 0.1 eV were 0.4 eV from measured ones on average, and anion vacancies' 0.6 eV, and localised holes were up to 0.8 eV too deep; formation energies were 0.5 eV off for Schottky and Frenkel pairs, nearly all in halides, and a like calculation of neutral oxygen vacancies was 0.8 eV off."}, "notes": ["The remaining notes are on the crystal's structure and ground state.", "The gap in r²SCAN is typically 20 to 30% too narrow, by our tests."], "caution": "Some of these results are doubtful; see the notes after them.", "structure": {"cell": {"a": 6.086, "b": 5.213, "c": 4.83}, "sites": [["Li", "2a", 0, 0.1581, 0], ["Li", "4b", 0.2473, 0.3272, 0.5009], ["P", "2a", 0, 0.8254, 0.509], ["O", "2a", 0, 0.1065, 0.4072], ["O", "2a", 0, 0.8198, 0.8285], ["O", "4b", 0.2082, 0.6865, 0.4026]], "relaxed_in": "r²SCAN", "starting_structure": "a measured one from the Crystallography Open Database"}, "values": {"host_band_gap_eV": 8.01, "stable_charges": [0, -1], "further_charges_may_be_stable": true, "transition_levels": [{"charges": "0/-1", "above_valence_band_eV": 2.13, "below_conduction_band_eV": 5.88, "kind": "hole localised at the defect"}], "formation_energy_with_fermi_level_at_valence_band_top_eV": {"+1": 2.24, "0": 1.39, "-1": 3.52}, "formation_energy_with_fermi_level_in_mid_gap_eV": -0.48, "growth_for_these_energies": {"favours_the_defect": "most", "chemical_potentials_from_elements_at_0_K_eV": {"Li": -3.63}, "in_equilibrium_with": ["O₂ gas at 1000 K and 1 bar", "solid Li₄P₂O₇ from the Materials Project"]}, "opposite_growth": {"chemical_potentials_from_elements_at_0_K_eV": {"Li": -0.78}, "in_equilibrium_with": ["solid Li₂O from the Materials Project", "solid Li₃P from the Materials Project"], "adds_to_formation_energy_eV": 2.85}, "unpaired_electrons": {"0": 1, "-1": 0}, "capture_of_a_carrier": {"charge_before": 0, "captures": "electron", "zero_phonon_line_eV": 5.88, "relaxation_energy_eV": 1.44, "mean_phonon_energy_meV": 89, "huang_rhys_factor": 16.3, "classical_barrier_to_nonradiative_capture_eV": 3.41, "emission_peak_if_radiative_eV": 4.43, "emission_width_at_300_K_eV": 0.87}}, "ground_state": {"method": "r²SCAN", "program": "our DFT code", "energy_above_hull_meV_per_atom": 0, "magnetic_order": "none"}, "notes_on_the_results": {"notes": ["Charges from +3 to −1 were calculated, in a supercell of 128 atoms whose images lie 11.4 Å apart. There, at one mean-value k-point, away from Γ, VASP relaxed 15 defect structures with PBEsol, and then, with r²SCAN, the best at each charge that the defect held. A relaxation stops, often at its first step in the second functional, once it is predicted to gain under 4 meV more in the first or 8 meV in the second, and that gain is counted. One that runs out of steps may have up to 50 meV left. The size correction (after Kumagai and Oba) uses a static permittivity of 5.0 to 5.7 by axis. Of two sites it is on the one that is lowest at a charge of −1, by 0.18 eV in PBEsol. Its other charges were started only there, and on another site its levels may differ.", "Aligned by the mean electrostatic potential, HSE06's valence-band top lies 0.87 eV below r²SCAN's, and its conduction-band bottom 0.32 eV above r²SCAN's, whose gap is 6.82 eV with the supercell's settings. Unless it is said below, a deep level stays put while those edges move, so its depth changes by that edge's shift.", "At the level (0/−1) the hole is localised on a single O (one with 2 Li and 1 P neighbours). Its energy is taken from the orbital that it empties, in the distorted cell with that orbital filled, since r²SCAN would spread it out, and moves with the valence-band top from r²SCAN to HSE06. It isn't known whether the defect can turn positive, since no starting structure put a second hole into the first one's distortion.", "At a charge of −1, its 4 nearest O (at first 1.95 to 2.01 Å away) move about 0.2 Å outwards. At a charge of 0 the defect has the localised hole. 69% of its orbital is on one O, with 23% on another O nearby. The first O's bond to P, of 1.52 Å, lengthens by 0.07 Å, and its 2 bonds to Li, of 1.88 Å, lengthen by 0.15 Å.", "At a charge of 0 the defect can capture an electron from the conduction-band bottom, which frees 5.88 eV. The atoms then move, by 1.6 amu^½ Å in mass-weighted distance, and give 1.44 eV to phonons, so the emission peaks at 4.43 eV. Of that relaxation, 0.41 eV is the correction for the cell's size, mostly for the ions' polarisation beyond it. The motion and its forces are only those within the cell. By the forces that set off that motion, the phonons' mean energy is 89 meV, and so the Huang–Rhys factor is 16. That makes the band 0.84 eV wide at half its height in the cold, and 0.87 eV at 300 K. The two states' parabolas cross 3.4 eV up, which is the classical barrier to capture without light. Any error in HSE06's gap passes into these energies. Stiff modes rule the phonons' mean energy, so the Huang–Rhys factor is a lower bound. In our tests in GaN, this method's emission peaks were 0.15 to 0.9 eV too low.", "By this method a hole also traps itself in the perfect crystal, by 0.95 eV, so no more than the rest of its depth binds it to the defect.", "O₂ is taken as no richer than at 1000 K and 1 bar, and all else is at 0 K. With the Fermi level less than 4.49 eV below the conduction-band bottom its energy is below zero, so it would form until it had pushed the Fermi level back.", "HSE06 often makes so wide a gap too narrow, by a few tenths of an eV or, in the widest, by over 2 eV, so levels may lie further from one edge or both than is given, and one just inside the true gap may be missed. The edges' error also passes into the formation energies of charged states, and of those with a shallow or localised carrier."]}, "run_times": {"this_property": ["Our DFT code, r²SCAN single point (16 atoms, 72 k-points): 5 s on 4 vCPUs (AMD EPYC 9R45).", "Our DFT code, HSE06 single point with band energies (16 atoms, 36 k-points, bands at 4 k-points): 35 s on 16 vCPUs (AMD EPYC).", "Our DFT code, r²SCAN single point with band energies (16 atoms, 108 k-points, bands at 4 k-points): 9 s on 4 vCPUs (AMD EPYC).", "Our DFT code, r²SCAN DFPT Γ-point phonons, permittivity and Born charges with their ground state (16 atoms, 72 k-points, further k-points of its own for the field's response): 23 s on 16 vCPUs (AMD EPYC).", "pydefect, finite-size charge corrections, 22 runs: 2 to 3 s each on 4 vCPUs, summing to 48 s.", "Its runs, timed or not, include those on the perfect crystal, and any on an element, but not those behind its hull of competing phases."]}}